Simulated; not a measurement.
{"formula": "Mn3OF5", "space_group": "Cmmm", "property": "electric field gradients and quadrupole couplings", "method": {"name": "r²SCAN+U (U = 1.7 eV on Mn)", "program": "dft", "known_error": "In our tests on 74 crystals, none a known magnet or with a U, 83 quadrupole couplings lay typically 10% from the measured ones, but small ones can be far off, and in four salts with nearly degenerate d orbitals Fe's Mössbauer splittings were mostly 1.6 to 3 times too large."}, "notes": ["The gradients are for atoms at rest. Vzz is the tensor's principal value of largest size. A coupling is the size of eQVzz/h, for the isotope's tabulated quadrupole moment Q (Stone, IAEA, INDC(NDS)-0833, 2021). A site's number counts its element's sites in the structure's order.", "The gradients are those of the magnetic state, whose order, uneven filling of the orbitals or slight distortion can give a site a gradient or an asymmetry that the structure's symmetry forbids. Where it makes a site's atoms differ, the largest is given. An NQR line leaves out the hyperfine field of that order, which would split it.", "The remaining notes are on the crystal's structure and ground state.", "r²SCAN+U can choose the wrong magnetic order, or give one to a crystal that really has none."], "caution": "Some of these results are doubtful; see the notes after them.", "structure": {"cell": {"a": 6.956, "b": 20.039, "c": 3.196}, "sites": [["Mn", "2a", 0, 0, 0], ["Mn", "2c", 0.5, 0, 0.5], ["Mn", "4i", 0, 0.3263, 0], ["Mn", "4j", 0, 0.1513, 0.5], ["O", "4i", 0, 0.0933, 0], ["F", "4h", 0.1909, 0, 0.5], ["F", "4i", 0, 0.2205, 0], ["F", "4i", 0, 0.4326, 0], ["F", "8q", 0.1971, 0.3299, 0.5]], "relaxed_in": "r²SCAN+U (U = 1.7 eV on Mn)", "starting_structure": "a calculated one from the Alexandria database"}, "values": {"sites": {"Mn1": {"Vzz_1e21_V_per_m2": -4.19, "asymmetry": 0.34, "Vzz_axis": "along b (towards a neighbouring O)", "isotope": "55Mn", "quadrupole_coupling_size_MHz": 33.5, "highest_NQR_line_MHz": 9.82}, "Mn2": {"Vzz_1e21_V_per_m2": -2.74, "asymmetry": 0.69, "Vzz_axis": "along c", "isotope": "55Mn", "quadrupole_coupling_size_MHz": 21.9, "highest_NQR_line_MHz": 6.09}, "Mn3": {"Vzz_1e21_V_per_m2": -1.72, "asymmetry": 0.04, "Vzz_axis": "along c", "isotope": "55Mn", "quadrupole_coupling_size_MHz": 13.8, "highest_NQR_line_MHz": 4.13}, "Mn4": {"Vzz_1e21_V_per_m2": 3.88, "asymmetry": 0.08, "Vzz_axis": "along b", "isotope": "55Mn", "quadrupole_coupling_size_MHz": 30.9, "highest_NQR_line_MHz": 9.26}, "O": {"Vzz_1e21_V_per_m2": -9.77, "asymmetry": 0.19, "isotope": "17O", "quadrupole_coupling_size_MHz": 6.05, "highest_NQR_line_MHz": 1.8}, "F1": {"Vzz_1e21_V_per_m2": -8.21, "asymmetry": 0.19}, "F2": {"Vzz_1e21_V_per_m2": -7.38, "asymmetry": 0.06}, "F3": {"Vzz_1e21_V_per_m2": -5.78, "asymmetry": 0.4}, "F4": {"Vzz_1e21_V_per_m2": -5.77, "asymmetry": 0.56}}}, "ground_state": {"method": "r²SCAN+U", "program": "dft", "energy_above_hull_meV_per_atom": 27, "magnetic_order": "antiferromagnetic", "kind_of_order_is_decided_in_this_method": false}, "notes_on_the_results": {"notes": ["By Löwdin's projections, Mn1's d orbitals hold 4.99 electrons, and dxy + dx²−y² − (dxz + dyz)/2 − dz² is +0.29, with z along the axis of Vzz; Mn2's d orbitals hold 5.18 electrons, and dxy + dx²−y² − (dxz + dyz)/2 − dz² is −0.02, with z along the axis of Vzz; Mn4's d orbitals hold 5.05 electrons, and dxy + dx²−y² − (dxz + dyz)/2 − dz² is +0.12, with z along the axis of Vzz. These counts move charge from anions to cations, so they compare only between sites with like neighbours, and to about 0.03 electron. A positive imbalance makes Vzz more positive, but uneven p orbitals, which aren't counted, often outweigh it.", "At O, F1, F2, F3 and F4, a coarser mesh of k-points may change the gradient by up to a quarter, or by 0.04 × 10²¹ V/m² where it is small.", "The remaining notes are on the crystal's structure and ground state.", "Another structure of this formula, one from the Materials Project in space group C2/m, lies 5 meV per atom below the crystal.", "The magnetic order is undecided, since the lowest states are too close to rank with confidence.", "The electrons with a U may settle in several states, and this is the lowest that a search found in this cell.", "The crystal comes out as a metal with its U, which suits insulators: a U favours moments, and an order of charges or orbitals that would open a gap can be missed."]}, "run_times": {"this_property": ["r²SCAN+U single point with electric field gradients, 2 runs (36 atoms, spin-polarised): 67 s (110 k-points) and 2.1 min (240 k-points) on 16 vCPUs (Intel Xeon).", "r²SCAN+U single point (36 atoms, 220 k-points, spin-polarised): 63 s on 16 vCPUs (AMD EPYC).", "Together these used 69 vCPU-minutes."]}}